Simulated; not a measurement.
{"formula": "C16H28N2O5", "space_group": "P1", "property": "Bader charges", "method": {"name": "r²SCAN+rVV10, with Bader's analysis of the density", "program": "our DFT code", "known_error": "In our tests on over 100 crystals, our DFT code's and VASP's mean charges of an element differed by 0.01 e in the median, and by about 0.3 e at most, in perchlorates, where our DFT code's match a calculation with all the electrons."}, "notes": ["Sites are numbered by element in the order of the structure's list, and are given only where an element's atoms differ by 0.05 e or more.", "A Bader charge is not an oxidation state: in a salt it's usually smaller, and in an alloy it also counts how the atoms share the space.", "Our own script averages the atoms' charges, and gives any maximum of the density on a bond between two like atoms of a non-metal or metalloid to those atoms.", "The remaining notes are on the crystal's structure and ground state.", "In a crystal of molecules, the gap in r²SCAN+rVV10 was typically 35 to 45% narrower than by G₀W₀ in our tests."], "caution": "The crystal's structure or ground state is in some doubt; see the notes after the results.", "structure": {"cell": {"a": 5.783, "b": 7.503, "c": 9.835, "alpha": 99.48, "beta": 95.38, "gamma": 89.94}, "sites": [["C", "1a", 0, 0, 0], ["C", "1a", -0.0171, 0.4532, 0.0973], ["C", "1a", -0.0106, 0.4293, 0.2286], ["C", "1a", 0.0449, 0.6898, 0.8948], ["C", "1a", 0.0903, 0.1484, 0.651], ["C", "1a", 0.1284, 0.4956, 0.8935], ["C", "1a", 0.2893, 0.82, 0.11], ["C", "1a", 0.3414, 0.4687, 0.8121], ["C", "1a", 0.4009, 0.9566, 0.7376], ["C", "1a", 0.4387, 0.2767, 0.8046], ["C", "1a", 0.5568, 0.5304, 0.4935], ["C", "1a", 0.5596, 0.3225, 0.4741], ["C", "1a", 0.7718, 0.7745, 0.3998], ["C", "1a", 0.7072, 0.2626, 0.3514], ["C", "1a", 0.7729, 0.5828, 0.4303], ["C", "1a", 0.7724, 0.4376, 0.2998], ["H", "1a", -0.0162, 0.4123, 0.8371], ["H", "1a", 0.0653, 0.2829, 0.6248], ["H", "1a", 0.13, 0.098, 0.9836], ["H", "1a", 0.0973, 0.0543, 0.5542], ["H", "1a", 0.1517, 0.4002, 0.2853], ["H", "1a", 0.2196, 0.861, 0.2098], ["H", "1a", 0.2835, 0.4907, 0.7066], ["H", "1a", 0.2663, 0.8574, 0.6924], ["H", "1a", 0.4242, 0.9176, 0.0992], ["H", "1a", 0.3655, 0.6877, 0.1052], ["H", "1a", 0.456, 0.9366, 0.8429], ["H", "1a", 0.3835, 0.2655, 0.4543], ["H", "1a", 0.4012, 0.5773, 0.4387], ["H", "1a", 0.5523, 0.9364, 0.6783], ["H", "1a", 0.5596, 0.5959, 0.6014], ["H", "1a", 0.6374, 0.6042, 0.8208], ["H", "1a", 0.6212, 0.7964, 0.3291], ["H", "1a", 0.6385, 0.2768, 0.5674], ["H", "1a", 0.6285, 0.4707, 0.2276], ["H", "1a", 0.6142, 0.1681, 0.2679], ["H", "1a", 0.7661, 0.8717, 0.4951], ["H", "1a", 0.857, 0.9938, 0.9198], ["H", "1a", 0.8211, 0.4761, 0.0374], ["H", "1a", 0.929, 0.8009, 0.3523], ["H", "1a", 0.8651, 0.1958, 0.3853], ["H", "1a", 0.938, 0.0456, 0.1013], ["H", "1a", 0.951, 0.6143, 0.6125], ["H", "1a", 0.9414, 0.1116, 0.7022], ["O", "1a", 0.1763, 0.4423, 0.0253], ["O", "1a", 0.5079, 0.5987, 0.8766], ["O", "1a", 0.6345, 0.2544, 0.8595], ["O", "1a", 0.9121, 0.7141, 0.7915], ["O", "1a", 0.9768, 0.555, 0.5193], ["N", "1a", 0.1043, 0.8232, -0.0005], ["N", "1a", 0.3067, 0.1364, 0.7366]], "relaxed_in": "r²SCAN+rVV10", "starting_structure": "a measured one from the Crystallography Open Database"}, "values": {"mean_charges_e": {"C": 0.4, "H": 0.08, "O": -1.2, "N": -1.29}, "charges_of_unlike_sites_e": {"C1": 0.31, "C2": 0.38, "C3": 0.02, "C4": 1.5, "C5": 0.32, "C6": 0.51, "C7": 0.33, "C8": 0.56, "C9": 0.34, "C10": 1.52, "C11": 0.0, "C12": 0.01, "C13": -0.02, "C14": 0.01, "C15": 0.53, "C16": 0.07, "H1": 0.1, "H2": 0.07, "H3": 0.05, "H4": 0.03, "H5": 0.04, "H6": 0.02, "H7": 0.06, "H8": 0.05, "H9": 0.03, "H10": 0.11, "H11": 0.06, "H12": 0.0, "H13": 0.02, "H14": 0.04, "H15": -0.01, "H16": 0.61, "H17": 0.0, "H18": 0.0, "H19": 0.01, "H20": -0.01, "H21": 0.0, "H22": 0.11, "H23": 0.11, "H24": 0.01, "H25": -0.01, "H26": 0.04, "H27": 0.61, "H28": 0.06, "O1": -1.15, "O2": -1.17, "O3": -1.24, "O4": -1.26, "O5": -1.17}, "mean_basin_volumes_Å3": {"C": 7.9, "H": 6.2, "O": 15.5, "N": 11.1}}, "ground_state": {"method": "r²SCAN+rVV10", "program": "our DFT code", "energy_above_hull_meV_per_atom": 164, "magnetic_order": "none"}, "notes_on_the_results": {"notes": ["The basins leave out 4% of the cell, where the density is under 0.001 electrons per bohr³.", "The remaining notes are on the crystal's structure and ground state.", "The crystal's relaxation moved far from the starting structure.", "Its volume ends 8% smaller than in the measured structure from which it began. The calculation leaves out thermal and zero-point expansion."]}, "run_times": {"this_property": ["Our DFT code, r²SCAN+rVV10 single point with Bader charges (51 atoms, 105 k-points): 45 s on 16 vCPUs (AMD EPYC)."]}}